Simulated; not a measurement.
{"subject": "A step of wet etching: the Ge–Ge bond of GeH₂(OH)–GeH₃, attacked in water by H₃O⁺ (hydrolysis), with 3 further water molecules", "context": "The cluster is a free molecule that stands for one site of germanium, with no lattice to hold it. The etchant is met in acid baths. Clusters and etchants are crossed systematically, so this needn't be a workable etch, and one step's rate isn't a film's etch rate.", "cluster_smiles": "[OH][GeH2:1][GeH3:2]", "etchant_smiles": "[OH3+:3]", "numbered_atoms": "1 is the centre, 2 leaves it, and 3 or an atom like it attacks. Protons on N, O, S and halogens are free to move, so the names are of the starting forms.", "total_charge": 1, "method": {"search": "A learned potential (OrbMol-v2), with a correction for the solvent that we fitted to DFT, searched at random for the complexes, intermediates and saddles, with protons passing directly or by way of the other molecules. It kept only paths on which the named etchant breaks the named bond, though a water may bind the centre too, and which leave the cluster's other bonds whole. So an attack by another of the molecules, on another bond or on a capping group may be faster. Most of that search ran on a quicker network that we taught to copy the potential, which then refined the lowest. All structures are closed shells, so no path by way of radicals, or of the solid's own electrons and holes, was searched.", "structures_and_vibrations": "B3LYP-D4 in PySCF, in a C-PCM continuum of water with SMD's radii (but at least 2 Å for metals), then converged the lowest candidates, followed each saddle downhill to both its ends by relaxations in short steps, and gave the vibrations, by differences of its forces. Its basis is def2-SVP on H to F, and def2-TZVP on heavier atoms without the main groups' f functions, with diffuse functions on N, chalcogens and halogens. Every structure, vibration and energy here is from DFT or beyond. ", "energies": "Final energies are single points by PySCF, in the def2-TZVPD basis with density fitting, in SMD's continuum of water at 25 °C, with SMD18's radii for Br and I and at least 2 Å for each metal. Elements past Kr have def2's scalar-relativistic core potentials, and there is no other relativity, no spin–orbit coupling and no counterpoise correction. The second continuum is C-PCM, with 1.2 times the van der Waals radii (1.32 Å for H, and at least 2.4 Å for metals) and no surface tensions. The values in a vacuum are on the same structures. There most ions with two or more negative charges don't bind their last electrons, which only the basis holds in. CCSD(T) is a composite estimate of its basis limit in a vacuum, with ωB97M-V's solvation energy added: Hartree–Fock in quadruple zeta, MP2's correlation extrapolated from triple and quadruple zeta (both by PySCF), and Psi4's DLPNO-CCSD(T) less its local MP2 in triple zeta, with its normal cut-offs, but for a tight one on pairs and looser ones on triples. The bases are jun-cc-pV(n+d)Z for H, B to F and Al to Cl, cc-pwCVnZ for the d block, and aug-cc-pwCVnZ less its highest diffuse shell for the heavier p block, with core potentials from Cu on. The d block's outer cores and the heavier p block's d shells are correlated, and other cores are frozen. On 14 small reactions of ours, the local approximation was 0.014 eV (0.6% of their mean size) from canonical CCSD(T) on average, and at most 0.04 eV (3%), and bound every complex a little too weakly.", "charges_and_bond_orders": "Charges, Wiberg's bond orders (both in intrinsic atomic orbitals) and frontier levels are ωB97M-V's in SMD. Atoms are numbered by their lines in that point's own structure, and angles are in degrees.", "free_energies": "A free energy adds to each method's energy the zero-point and thermal terms of a rigid rotor and harmonic oscillator, with Grimme's free-rotor entropy for soft modes, at 1 mol/L. Each state is the lowest arrangement that was found for it, with no symmetry number or entropy of conformers, so values are for one bond. Changes of conformer and of hydrogen bonds, the moves of protons away from an intermediate's centre or within the reactants' and products' complexes, and a metal's uptake of water are all taken to be fast.", "barriers_and_rates": "The barrier is the largest rise in free energy along the path, from the separate reactants, their complex, or any intermediate that is reached before that rise's top. B3LYP-D4, with estimated thermal terms, judges which minima off the path are so reached. But where such a minimum seemed deep enough to raise the barrier, and its way in lay within about 30 kJ/mol of that top, ωB97M-V at 25 °C settles it for all methods. Every method's barrier is along the path that is lowest by ωB97M-V, which needn't be its own lowest. Rates are Eyring's, with no tunnelling or recrossing. The continuum is that of pure water at 25 °C at every temperature, which is a rough stand-in for a hot or concentrated bath, and its own entropy is counted in the energy. Bringing molecules together costs a gas's entropy here, so a barrier from the separate reactants probably grows too fast with temperature, by roughly 15 kJ/mol in 100 K, and these rates give no reliable activation energy."}, "known_errors": "These calculations missed their check against measurements, in every method. On 31 measured rates of molecules in water, ωB97M-V's barriers are 13 kJ/mol (17%) off on average, which is over a hundredfold in rate. It orders 49 of 53 clearly different pairs of molecules' rates rightly, but its differences are about as far off as the measured ones are large. Against 19 etch rates of Si, Ge and their compounds, each taken as one site's barrier, it's 27 kJ/mol (30%) off, and orders only 16 of 21 clear pairs rightly, so it doesn't predict selectivities. Its 22 activation energies are 30 kJ/mol (51%) too low on average. No molecule tested an oxidation, fluoride's attack on Si, or any bond of Si or Ge but Si–O, and nothing tested HfO₂, ZrO₂, a low-k film or any III–V compound but AlN. For bonds of Ge, ωB97M-V rightly makes SiGe slower than Si in TMAH, but with a barrier 40 kJ/mol (46%) too high. That of Ge in H₂O₂ is 57 (83%) too high, which wrongly makes it slower than Si there, though it really etches far faster. H₃O⁺ has to stay beside the bond, and one of its own few waters attacks, so its barrier is probably higher than in a bath. Water's own path also runs in such a bath, so a barrier above water's doesn't mean that this etchant slows the step. In our own tests, three new searches in place of the one, with an earlier and less thorough way of following them up, moved 102 barriers by 4 kJ/mol (6%) on average, 13 of them by over 10, and by at most 26. Converging and vibrating the structures again in a triple-zeta basis on every atom moved 21 smaller cases' barriers by 1.2 kJ/mol (1.4%) on average, and by at most 4. The forces leave out the grid's response. Adding it, on a finer grid, moved 34 structures' free energies by 0.3 kJ/mol on average (0.4% of a typical barrier), and by at most 3.", "separate_reactants": {"about": "The zero of every level is the cluster alone at 1 mol/L, and the etchant together with its waters at 1 mol/L, each in the continuum.", "cluster": {"centre": "Ge2", "centre's_charge": 0.71, "centre's_neighbours": [{"atoms": "Ge2–Ge3", "group": "GeH₃, which leaves", "length_ang": 2.438, "bond_order": 0.96, "charge": 0.25}, {"atoms": "Ge2–O1", "group": "OH", "length_ang": 1.837, "bond_order": 0.73, "charge": -0.9, "hydrogen_bonds_accepted": 0, "angle_from_the_leaving_atom": 110}, {"atoms": "Ge2–H5", "group": "H", "length_ang": 1.545, "bond_order": 0.93, "charge": -0.11, "angle_from_the_leaving_atom": 113}, {"atoms": "Ge2–H6", "group": "H", "length_ang": 1.539, "bond_order": 0.95, "charge": -0.1, "angle_from_the_leaving_atom": 114}], "highest_filled_eV": -9.608, "lowest_empty_eV": 1.107}, "etchant_with_its_waters": {"molecules": "H₃O⁺ + 3 H₂O", "highest_filled_eV": -12.24, "imaginary_modes_counted_as_real_per_cm": ["30i"]}}, "mechanism": "direct: no adduct of the new group was found to lie on the path", "lowest_path_found": [{"point": "the reactants' complex", "molecules": "Ge₂H₇O⁺ + 4 H₂O", "free_energy_at_25_C_kJ_per_mol": {"ωB97M-V": 19.8, "PBE0-D3(BJ)": 15.7, "r²SCAN-D4": 18.9, "LC-ωPBE-D3(BJ)": 21.1, "ωB97M-V in C-PCM": 24.5}, "energy_without_thermal_terms_by_ωB97M-V_kJ_per_mol": -44.6, "centre": "Ge2", "centre's_charge": 0.69, "centre's_neighbours": [{"atoms": "Ge2–Ge3", "group": "GeH₃, which leaves", "length_ang": 2.436, "bond_order": 0.97, "charge": 0.29}, {"atoms": "Ge2–O1", "group": "OH₂", "length_ang": 1.909, "bond_order": 0.59, "charge": -0.69, "hydrogen_bonds_accepted": 0, "angle_from_the_leaving_atom": 107}, {"atoms": "Ge2–H9", "group": "H", "length_ang": 1.534, "bond_order": 0.96, "charge": -0.07, "angle_from_the_leaving_atom": 117}, {"atoms": "Ge2–H10", "group": "H", "length_ang": 1.534, "bond_order": 0.96, "charge": -0.07, "angle_from_the_leaving_atom": 117}]}, {"point": "saddle 1", "what": "Between the two ends of its descents, Ge2–O7 forms, Ge2–Ge3 breaks and H8 moves from O1 to Ge3.", "unstable_mode_per_cm": "83i", "that_mode_mostly_changes": ["Ge3–H8", "Ge2–Ge3"], "free_energy_at_25_C_kJ_per_mol": {"ωB97M-V": 180.8, "PBE0-D3(BJ)": 177.7, "r²SCAN-D4": 173.4, "LC-ωPBE-D3(BJ)": 194.6, "ωB97M-V in C-PCM": 199.1}, "energy_without_thermal_terms_by_ωB97M-V_kJ_per_mol": 130.0, "centre": "Ge2", "centre's_charge": 1.17, "centre's_neighbours": [{"atoms": "Ge2–Ge3", "group": "GeH₃, which leaves", "length_ang": 3.53, "bond_order": 0.12, "charge": -0.33}, {"atoms": "Ge2–O1", "group": "OH₂", "length_ang": 1.877, "bond_order": 0.59, "charge": -0.69, "hydrogen_bonds_accepted": 0, "angle_from_the_leaving_atom": 64}, {"atoms": "Ge2–O7", "group": "OH₂", "length_ang": 1.869, "bond_order": 0.62, "charge": -0.68, "hydrogen_bonds_accepted": 0, "angle_from_the_leaving_atom": 160}, {"atoms": "Ge2–H9", "group": "H", "length_ang": 1.516, "bond_order": 0.94, "charge": -0.04, "angle_from_the_leaving_atom": 82}, {"atoms": "Ge2–H10", "group": "H", "length_ang": 1.514, "bond_order": 0.95, "charge": -0.03, "angle_from_the_leaving_atom": 85}], "other_changing_bonds": [{"atoms": "O1–H8", "length_ang": 1.038, "bond_order": 0.63}, {"atoms": "Ge3–H8", "length_ang": 2.22, "bond_order": 0.2}], "other_imaginary_modes_counted_as_real_per_cm": ["38i"]}, {"point": "the products' complex", "molecules": "GeH₄O₂ + GeH₄ + H₃O⁺ + 2 H₂O", "free_energy_at_25_C_kJ_per_mol": {"ωB97M-V": 20.6, "PBE0-D3(BJ)": 26.9, "r²SCAN-D4": 20.2, "LC-ωPBE-D3(BJ)": 22.1, "ωB97M-V in C-PCM": 36.3}, "energy_without_thermal_terms_by_ωB97M-V_kJ_per_mol": -36.7, "centre": "Ge2", "centre's_charge": 1.19, "centre's_neighbours": [{"atoms": "Ge2–Ge3", "group": "GeH₄, which leaves", "length_ang": 4.305, "bond_order": 0, "charge": 0.39}, {"atoms": "Ge2–O1", "group": "OH", "length_ang": 1.815, "bond_order": 0.74, "charge": -0.83, "hydrogen_bonds_accepted": 1}, {"atoms": "Ge2–O4", "group": "OH", "length_ang": 1.828, "bond_order": 0.71, "charge": -0.81, "hydrogen_bonds_accepted": 1}, {"atoms": "Ge2–H9", "group": "H", "length_ang": 1.527, "bond_order": 0.92, "charge": -0.09}, {"atoms": "Ge2–H10", "group": "H", "length_ang": 1.522, "bond_order": 0.94, "charge": -0.08}], "imaginary_modes_counted_as_real_per_cm": ["31i"]}], "barrier": {"at_25_C_kJ_per_mol": {"ωB97M-V": 180.8, "PBE0-D3(BJ)": 177.7, "r²SCAN-D4": 173.4, "LC-ωPBE-D3(BJ)": 194.6, "ωB97M-V in C-PCM": 199.1}, "range_over_the_methods_kJ_per_mol": 25.7, "that_range_as_percent_of_ωB97M-V's_barrier": 14, "by_ωB97M-V_it_runs": "from the separate reactants to saddle 1", "its_parts_by_ωB97M-V_kJ_per_mol": {"energy_in_a_vacuum": 224.8, "the_continuum": -94.8, "zero_point_energy": -2.0, "thermal_enthalpy": -2.7, "minus_T_times_entropy": 55.4}, "the_same_rise_by_the_structures'_B3LYP-D4_kJ_per_mol": 184.4}, "rates": [{"celsius": 25, "barrier_by_ωB97M-V_kJ_per_mol": 180.8, "log10_of_the_rate_per_second_with_1_mol_per_L_of_etchant": {"ωB97M-V": -18.9, "PBE0-D3(BJ)": -18.3, "r²SCAN-D4": -17.6, "LC-ωPBE-D3(BJ)": -21.3, "ωB97M-V in C-PCM": -22.1}, "log10_of_the_dilute_rate_constant_from_the_separate_reactants_by_ωB97M-V_L_per_mol_s": -18.9}, {"celsius": 80, "barrier_by_ωB97M-V_kJ_per_mol": 191.1, "log10_of_the_rate_per_second_with_1_mol_per_L_of_etchant": {"ωB97M-V": -15.4, "PBE0-D3(BJ)": -14.9, "r²SCAN-D4": -14.3, "LC-ωPBE-D3(BJ)": -17.5, "ωB97M-V in C-PCM": -18.1}}, {"celsius": 160, "barrier_by_ωB97M-V_kJ_per_mol": 206.2, "log10_of_the_rate_per_second_with_1_mol_per_L_of_etchant": {"ωB97M-V": -11.9, "PBE0-D3(BJ)": -11.5, "r²SCAN-D4": -11.0, "LC-ωPBE-D3(BJ)": -13.6, "ωB97M-V in C-PCM": -14.1}}], "other_minima": [{"point": "intermediate 1", "what": "an adduct", "molecules": "Ge₂H₉O₂⁺ + 3 H₂O", "free_energy_at_25_C_kJ_per_mol": {"ωB97M-V": 21.8, "PBE0-D3(BJ)": 26.9, "r²SCAN-D4": 26.1, "LC-ωPBE-D3(BJ)": 28.2, "ωB97M-V in C-PCM": 21.0}, "energy_without_thermal_terms_by_ωB97M-V_kJ_per_mol": -45.4, "centre": "Ge2", "centre's_charge": 0.64, "centre's_neighbours": [{"atoms": "Ge2–Ge3", "group": "GeH₃, which leaves", "length_ang": 2.436, "bond_order": 0.98, "charge": 0.29}, {"atoms": "Ge2–O1", "group": "OH₂", "length_ang": 2.172, "bond_order": 0.33, "charge": -0.71, "hydrogen_bonds_accepted": 0, "angle_from_the_leaving_atom": 93}, {"atoms": "Ge2–O5", "group": "OH₂", "length_ang": 2.168, "bond_order": 0.33, "charge": -0.7, "hydrogen_bonds_accepted": 0, "angle_from_the_leaving_atom": 93}, {"atoms": "Ge2–H9", "group": "H", "length_ang": 1.527, "bond_order": 0.95, "charge": -0.08, "angle_from_the_leaving_atom": 123}, {"atoms": "Ge2–H10", "group": "H", "length_ang": 1.53, "bond_order": 0.95, "charge": -0.07, "angle_from_the_leaving_atom": 120}], "imaginary_modes_counted_as_real_per_cm": ["14i"]}], "net_reaction": {"about": "That bond's reaction with the neutral reagent, between separate molecules in the continuum with no explicit water, each at 1 mol/L but for water, which is pure. Against eight measured equilibria, ωB97M-V's net reactions are 28 kJ/mol (109%) too favourable for the four in which HF replaces a borate's OH, and 6 (47%) off on average for the rest.", "smiles": "O + [OH][GeH2][GeH3] >> [GeH4] + [OH][GeH2][OH]", "free_energy_at_25_C_kJ_per_mol": {"ωB97M-V": -19.7, "PBE0-D3(BJ)": -7.9, "r²SCAN-D4": -18.2, "LC-ωPBE-D3(BJ)": -16.3, "CCSD(T)": -14.8, "ωB97M-V in C-PCM": -21.2}, "energy_without_thermal_terms_by_ωB97M-V_kJ_per_mol": -4.1}, "other_saddles_or_held_points": {"about": "These are the structures' own B3LYP-D4 energies, with no thermal terms, above the reactants' complex. None is on the paths above.", "list": [{"between": ["the reactants' complex", "intermediate 1"], "is_a_saddle": false, "energy_kJ_per_mol": 24.0, "changing_bonds_ang": ["Ge–O 3.46"]}, {"between": ["the products' complex", "an intermediate with the bond broken and nothing in its place"], "is_a_saddle": true, "energy_kJ_per_mol": 134.9, "changing_bonds_ang": ["Ge–O 3.14"]}, {"between": ["the products' complex", "an intermediate with the bond broken and a new group on the centre"], "is_a_saddle": true, "energy_kJ_per_mol": 177.1, "changing_bonds_ang": ["Ge–H 2.25", "O–H 1.19", "O–H 1.22", "O–H 1.03"]}, {"between": ["the reactants' complex", "an intermediate with the bond broken and nothing in its place"], "is_a_saddle": true, "energy_kJ_per_mol": 186.5, "changing_bonds_ang": ["Ge–Ge 2.71", "Ge–H 1.86", "O–H 1.49"]}, {"between": ["the reactants' complex", "an intermediate with the bond broken and a new group on the centre"], "is_a_saddle": false, "energy_kJ_per_mol": 204.5, "changing_bonds_ang": ["Ge–Ge 4.40"]}]}, "starts_in_the_search": 8017, "series": ["Ge–GeH₃, with H or OH on the centre, in which what changes is the number of OH groups on the centre", "MH₂(OH)–M′H₃, in which what changes is the elements M and M′", "GeH₂(OH)–GeH₃ with each etchant"], "structures_ang": {"the separate cluster": ["O 1.021 1.671 0.957", "Ge -0.526 0.808 0.470", "Ge 0.019 -1.160 -0.861", "H 1.632 1.067 1.407", "H -1.287 0.465 1.771", "H -1.271 1.908 -0.305", "H 0.928 -2.103 -0.048", "H -1.270 -1.915 -1.242", "H 0.755 -0.741 -2.148"], "the reactants' complex": ["O 0.414 -1.707 -0.834", "Ge 1.435 -1.982 0.756", "Ge 1.115 -0.018 2.162", "O 0.123 2.397 -1.094", "O 1.271 0.240 -2.220", "O -1.978 1.378 0.420", "O -2.053 -1.254 -0.351", "H -0.590 -1.543 -0.665", "H 0.826 -3.298 1.255", "H 2.831 -2.177 0.150", "H 1.486 1.239 1.359", "H 2.029 -0.150 3.392", "H -0.355 0.049 2.607", "H 0.989 0.201 -3.148", "H 0.754 2.787 -0.470", "H -0.619 2.072 -0.532", "H 0.757 -0.927 -1.425", "H 0.850 1.061 -1.842", "H -1.759 1.393 1.367", "H -2.800 1.888 0.342", "H -2.618 -1.349 -1.134", "H -2.108 -0.299 -0.096"], "saddle 1": ["O 0.158 -0.470 0.962", "Ge -1.266 -0.130 -0.212", "Ge -1.549 -3.053 1.747", "O 2.368 -0.648 -0.203", "O -0.117 3.388 0.508", "O 1.610 0.923 -2.361", "O -0.534 1.401 -0.996", "H -0.151 -1.368 1.379", "H -1.307 -1.134 -1.347", "H -2.440 0.373 0.601", "H -3.132 -2.978 1.837", "H -1.464 -4.369 0.866", "H -1.309 -3.740 3.157", "H 2.250 -0.087 -1.006", "H 1.114 -0.565 0.505", "H 3.090 -0.239 0.301", "H -0.898 3.961 0.585", "H 0.080 3.104 1.416", "H 2.128 1.709 -2.602", "H 1.448 0.450 -3.195", "H -0.375 2.220 -0.371", "H 0.296 1.253 -1.573"], "the products' complex": ["O 2.309 -0.406 -0.404", "Ge 2.068 -1.208 1.206", "Ge -1.109 -1.628 -1.668", "O 0.369 -0.813 1.754", "O 1.205 2.068 -0.603", "O -2.854 1.376 0.270", "O -0.466 1.572 1.246", "H -3.277 2.233 0.096", "H 2.179 -2.723 1.050", "H 2.969 -0.445 2.166", "H -2.114 -2.159 -2.705", "H -1.541 -2.076 -0.260", "H 0.291 -2.193 -1.974", "H -1.065 -0.092 -1.726", "H -0.175 0.623 1.494", "H -0.289 -1.439 1.406", "H 1.690 1.201 -0.585", "H 1.864 2.743 -0.376", "H -2.803 0.940 -0.596", "H -1.405 1.516 0.852", "H 1.966 -0.945 -1.137", "H 0.186 1.857 0.494"], "intermediate 1": ["O 0.410 0.528 -2.600", "Ge -1.140 0.289 -1.098", "Ge -0.440 -1.981 -0.558", "O 1.555 0.731 1.574", "O -2.619 0.350 0.487", "O 2.540 0.405 -1.051", "O -1.018 0.138 2.570", "H 0.437 -0.189 -3.256", "H -0.538 1.526 -0.437", "H -2.225 0.528 -2.149", "H 0.041 -2.668 -1.848", "H -1.638 -2.748 0.028", "H 0.705 -1.948 0.466", "H -0.119 0.358 2.230", "H 2.204 0.535 -0.133", "H 1.702 1.666 1.792", "H 2.175 0.251 2.148", "H -3.241 -0.397 0.473", "H 1.285 0.489 -2.102", "H 3.200 1.103 -1.182", "H -1.174 0.761 3.296", "H -2.102 0.271 1.348"]}, "run_times": ["search by a learned potential (OrbMol-v2) plus a model of solvation, 2 runs (13 to 22 atoms): 310 to 1,115 s each on 16 vCPUs (AMD EPYC).", "convergence of saddles, with the descents to their ends, by B3LYP-D4 in C-PCM water, in PySCF, 8 runs (22 atoms): 63 to 873 s each on 8 vCPUs (AMD EPYC, Intel Xeon).", "relaxation of the lowest candidates by B3LYP-D4 in C-PCM water, in PySCF, 5 runs (22 atoms): 122 to 746 s each on 8 vCPUs (AMD EPYC).", "vibrations by B3LYP-D4 in C-PCM water, in PySCF, 4 runs (22 atoms): 369 to 471 s each on 16 vCPUs (AMD EPYC, Intel Xeon).", "def2-TZVPD single points in PySCF, in four functionals in SMD water, and in ωB97M-V also in C-PCM and a vacuum, 12 runs (3 to 22 atoms): 18 to 721 s each on 4 vCPUs (AMD EPYC, Intel Xeon).", "search by a learned potential (OrbMol-v2) plus a model of solvation, 4 runs (3 to 9 atoms): 10 to 135 s each on 4 vCPUs (AMD EPYC).", "relaxation of the lowest candidates by B3LYP-D4 in C-PCM water, in PySCF, 5 runs (3 to 13 atoms): 17 to 107 s each on 4 vCPUs (AMD EPYC).", "vibrations by B3LYP-D4 in C-PCM water, in PySCF, 5 runs (3 to 13 atoms): 7 to 149 s each on 4 vCPUs (AMD EPYC, Intel Xeon)."]}